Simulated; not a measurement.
{"formula": "Sr3Ga3N5", "space_group": "P-1", "property": "band gap", "method": {"name": "HSE06, without phonons or spin–orbit coupling, but for the values that name the coupling", "program": "dft", "known_error": "In our tests on 150 semiconductors to which it gave 1 to 4 eV, HSE06 missed the measured gap by 0.3 eV on average, and was up to about 1 eV too narrow in ionic ones."}, "structure": {"cell": {"a": 5.932, "b": 7.212, "c": 8.684, "alpha": 108.36, "beta": 103.6, "gamma": 95.26}, "sites": [["Sr", "2i", 0.1563, 0.1548, 0.2025], ["Sr", "2i", 0.1681, 0.3623, 0.8733], ["Sr", "2i", 0.3185, 0.911, 0.6087], ["Ga", "2i", 0.2089, 0.455, 0.5686], ["Ga", "2i", 0.3775, 0.6212, 0.2844], ["Ga", "2i", 0.4088, 0.8159, 0.973], ["N", "2i", 0.1139, 0.5525, 0.3817], ["N", "2i", 0.2458, 0.7231, 0.11], ["N", "2i", 0.2658, 0.0267, 0.9061], ["N", "2i", 0.3389, 0.213, 0.5272], ["N", "2i", 0.4553, 0.6094, 0.7771]], "relaxed_in": "r²SCAN", "starting_structure": "a measured one from the Crystallography Open Database"}, "values": {"band_gap_eV": 2.56, "gap_type": "direct", "valence_top_at": "Γ", "conduction_bottom_at": "Γ", "least_direct_gap_eV": 2.56, "band_gap_with_spin_orbit_eV": 2.56}, "ground_state": {"method": "r²SCAN", "program": "dft", "energy_above_hull_meV_per_atom": 0, "band_gap_eV": 1.89, "magnetic_order": "none"}, "notes_on_the_results": {"notes": ["Spin–orbit coupling doesn't change the gap in r²SCAN on this structure, and so is taken not to change HSE06's."]}, "run_times": {"this_property": ["HSE06 single point (22 atoms, 36 k-points): 4.5 min on 16 vCPUs (AMD EPYC).", "r²SCAN+SOC single point with band energies (22 atoms, 36 k-points, with a search for the band edges over many further k-points): 9.8 min on 16 vCPUs (AMD EPYC).", "Together these used 3.8 vCPU-hours.", "Of these, the runs added for a study of the band edges with spin–orbit coupling (methods run: r²SCAN+SOC) used 2.6 vCPU-hours.", "A calculation may also rest on runs that weren't added for it."]}}